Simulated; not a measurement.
{"material": "amorphous Ti₀.₉Y₀.₁O₁.₉₅ on Si", "family": "amorphous insulators on silicon, germanium and other cubic channels", "design": {"channel": "Si", "host": "Ti", "guest": "Y", "share": 0.1, "nitrogen": 0}, "what": "one cell of amorphous Ti₀.₉Y₀.₁O₁.₉₅", "formula": "Ti32Y4O70", "method": "Quenched from the melt with the learned potential PET-MAD, which also gave the vibrations, and relaxed with its cell in r²SCAN (our DFT code). The gap with vibrations is from one snapshot, so its difference from the gap at rest is noisy. A gap is at Γ. It passes over one filled level for every 20 anions, and up to as many empty ones that are spread over fewer than ten atoms. The number of empty levels that are passed over is 1 in r²SCAN, 1 in HSE06, and in dielectric-dependent PBE0 1 at rest and 3 in the snapshot. So those four gaps may not all end on the same level. With 1 empty level passed over in each, and the same filled ones, the gaps would be 3.48, 4.67, 5.20 and 4.64 eV. Our DFT code is version 0.2.0, and VASP is version 6.6.1, in our patched build r10. PET-MAD gives forces in two ways, as the gradient of its energy and by a quicker direct prediction, which needn't agree with it. This cell was quenched with the gradient, and the glasses in the method's own check against measurements with the direct forces. The optical permittivity is from r²SCAN in VASP.", "check_against_measurements": {"summary": "This method failed its check, against internal photoemission from one group on 12 channels and photoemission from seven groups on silicon. Between channels, a change in the insulator's conduction edge over the channel's valence edge was 0.68 eV off (root mean square), where 0.5 was allowed and predicting no change gives 0.70. A change of insulator was 0.69 eV off for electrons, against 0.64, and 0.87 for holes, against 0.92. Without silica, both were about twice as far off as predicting no change. Against internal photoemission, the conduction edges of insulators other than silica lay 0.5 eV too low on silicon, on average, and 0.5 eV too high on germanium. Barriers for holes were 0.7 eV too high on average, and Al₂O₃'s and HfO₂'s on silicon 0.9 to 2.3 eV too high. Nine of the alloy channels weren't compared, SiGe among them. The channel's gap, which the barrier for electrons subtracts, is unchecked, as are the density, the permittivity and the bonds.", "properties": {}}, "caveats": ["By our own rule, a cell is partly crystallised if its cations' strongest Bragg peak is over half a perfect crystal's. Glassy ones have 0.15 to 0.4 of it, and some lie between.", "The hybrid's gaps of these glasses can miss those of real films by about 2 eV either way. Silica's is 9.9 eV against a measured 8.9 (Afanas'ev and Stesmans, 2000)."], "quench_ps": 13.8, "partly_crystallised": false, "density_g_cm3": 3.426, "optical_permittivity_zz": 4.422, "gap_ev": {"r2scan": 3.476, "hse06": 4.666, "dielectric_dependent_pbe0": 5.204, "dielectric_dependent_pbe0_with_vibrations": 4.759}, "cations": {"Ti": {"anions_around": 5.0, "median_bond_angstrom": 1.914}, "Y": {"anions_around": 7.75, "median_bond_angstrom": 2.339}}, "largest_force_left_ev_angstrom": 0.028, "structure_from_learned_potential": {"lattice_angstrom": [[11.349, 0.0, 0.0], [0.0, 11.349, 0.0], [0.0, 0.0, 11.349]], "sites_fractional": [["O", 0.0062, 0.3372, 0.2033], ["Ti", 0.9305, 0.4804, 0.6022], ["Ti", 0.7575, 0.4168, 0.4295], ["Y", 0.6607, 0.8581, 0.8907], ["Ti", 0.7017, 0.1478, 0.9906], ["Ti", 0.5307, 0.7291, 0.1874], ["O", 0.4877, 0.1749, 0.3435], ["O", 0.3856, 0.34, 0.1666], ["O", 0.9477, 0.8475, 0.3578], ["O", 0.4672, 0.4485, 0.9552], ["O", 0.9751, 0.0956, 0.2165], ["O", 0.3688, 0.8998, 0.5483], ["O", 0.1493, 0.5206, 0.8249], ["Ti", 0.1353, 0.5664, 0.0138], ["O", 0.0048, 0.983, 0.9011], ["Ti", 0.8047, 0.1706, 0.5353], ["Ti", 0.5656, 0.0753, 0.7296], ["Ti", 0.1868, 0.6299, 0.4625], ["Ti", 0.503, 0.2379, 0.488], ["Ti", 0.464, 0.4443, 0.7976], ["O", 0.9781, 0.552, 0.9854], ["O", 0.9594, 0.8937, 0.1135], ["O", 0.6159, 0.4246, 0.7458], ["O", 0.6754, 0.7125, 0.7467], ["O", 0.3441, 0.3439, 0.7578], ["Ti", 0.6309, 0.6734, 0.4119], ["Ti", 0.9491, 0.0488, 0.0566], ["O", 0.6312, 0.8097, 0.0899], ["O", 0.5618, 0.9216, 0.7023], ["Y", 0.7279, 0.8725, 0.601], ["O", 0.9387, 0.3871, 0.7835], ["O", 0.6922, 0.1139, 0.6488], ["O", 0.2549, 0.6658, 0.611], ["O", 0.6427, 0.5256, 0.4882], ["O", 0.103, 0.1295, 0.0235], ["Ti", 0.9659, 0.8839, 0.7592], ["O", 0.2005, 0.2529, 0.3513], ["Ti", 0.2264, 0.3324, 0.476], ["Ti", 0.843, 0.6171, 0.0321], ["O", 0.7767, 0.9479, 0.2529], ["O", 0.4453, 0.5915, 0.164], ["O", 0.8549, 0.1811, 0.3744], ["O", 0.0595, 0.6761, 0.3676], ["Ti", 0.3025, 0.1909, 0.718], ["Ti", 0.7701, 0.411, 0.8285], ["O", 0.5898, 0.1831, 0.099], ["O", 0.2073, 0.4822, 0.4206], ["O", 0.8676, 0.7023, 0.1758], ["O", 0.7824, 0.9921, 0.0135], ["Ti", 0.1565, 0.0472, 0.8923], ["O", 0.1546, 0.8901, 0.2224], ["O", 0.645, 0.6346, 0.2564], ["O", 0.6572, 0.2843, 0.4873], ["O", 0.3902, 0.3454, 0.4946], ["O", 0.4646, 0.8016, 0.8875], ["O", 0.0448, 0.0296, 0.4464], ["O", 0.3269, 0.1147, 0.1341], ["Ti", 0.038, 0.7801, 0.2238], ["O", 0.7989, 0.0102, 0.4831], ["Ti", 0.902, 0.0104, 0.3506], ["Ti", 0.8822, 0.2554, 0.2234], ["O", 0.214, 0.1822, 0.5794], ["O", 0.7761, 0.3782, 0.2802], ["O", 0.7983, 0.5266, 0.6874], ["Ti", 0.1439, 0.6593, 0.7351], ["O", 0.3563, 0.972, 0.3047], ["O", 0.8106, 0.9155, 0.7701], ["O", 0.0969, 0.3872, 0.6135], ["O", 0.4669, 0.5859, 0.7267], ["O", 0.73, 0.2639, 0.8798], ["O", 0.7493, 0.5006, 0.9535], ["Ti", 0.7944, 0.8521, 0.1319], ["Ti", 0.3732, 0.4864, 0.0774], ["Ti", 0.0947, 0.3681, 0.7698], ["O", 0.7659, 0.7456, 0.4534], ["O", 0.8608, 0.3434, 0.5376], ["O", 0.8461, 0.1934, 0.0696], ["O", 0.2902, 0.7209, 0.3826], ["O", 0.9376, 0.1521, 0.6247], ["O", 0.204, 0.4337, 0.0705], ["O", 0.6005, 0.0608, 0.8867], ["O", 0.2503, 0.7608, 0.811], ["O", 0.3167, 0.0676, 0.8103], ["O", 0.8109, 0.7502, 0.9626], ["Ti", 0.4556, 0.1986, 0.1874], ["Ti", 0.0763, 0.084, 0.585], ["Ti", 0.3786, 0.8521, 0.4042], ["Y", 0.1763, 0.2594, 0.1628], ["O", 0.5234, 0.7927, 0.3413], ["O", 0.0994, 0.9774, 0.7063], ["O", 0.0402, 0.6181, 0.5908], ["O", 0.385, 0.8207, 0.1208], ["O", 0.1486, 0.2166, 0.806], ["O", 0.1133, 0.6727, 0.1286], ["Ti", 0.328, 0.7856, 0.9579], ["Ti", 0.2884, 0.9484, 0.1613], ["O", 0.4572, 0.1626, 0.6345], ["O", 0.0206, 0.7411, 0.8], ["Ti", 0.63, 0.5918, 0.6634], ["O", 0.8754, 0.5453, 0.4628], ["Ti", 0.9321, 0.7225, 0.4708], ["Y", 0.4107, 0.7777, 0.6891], ["O", 0.2381, 0.9314, 0.985], ["O", 0.5587, 0.7175, 0.5589], ["O", 0.9279, 0.8231, 0.5968], ["O", 0.2955, 0.6233, 0.991]]}, "structure_after_r2scan": {"lattice_angstrom": [[11.35, -0.159, 0.21], [-0.159, 11.222, -0.014], [0.21, -0.014, 11.449]], "sites_fractional": [["O", 0.0059, 0.3422, 0.2087], ["Ti", 0.931, 0.4793, 0.6024], ["Ti", 0.7567, 0.4158, 0.4319], ["Y", 0.6642, 0.8575, 0.8902], ["Ti", 0.7024, 0.1497, 0.9939], ["Ti", 0.5279, 0.7267, 0.1917], ["O", 0.485, 0.1783, 0.346], ["O", 0.3803, 0.3406, 0.1757], ["O", 0.9403, 0.8438, 0.3501], ["O", 0.4683, 0.4462, 0.9628], ["O", 0.9717, 0.1009, 0.2116], ["O", 0.3785, 0.9076, 0.5525], ["O", 0.1518, 0.5155, 0.8227], ["Ti", 0.1362, 0.5611, 0.0126], ["O", 0.0164, 0.985, 0.8922], ["Ti", 0.8102, 0.1704, 0.5375], ["Ti", 0.5721, 0.08, 0.7363], ["Ti", 0.1861, 0.6349, 0.464], ["Ti", 0.5014, 0.2371, 0.4917], ["Ti", 0.461, 0.4452, 0.8064], ["O", 0.9795, 0.5463, 0.9817], ["O", 0.9612, 0.896, 0.1103], ["O", 0.6113, 0.4241, 0.7495], ["O", 0.6746, 0.7115, 0.7441], ["O", 0.3472, 0.3397, 0.7627], ["Ti", 0.6254, 0.6715, 0.412], ["Ti", 0.9478, 0.0505, 0.0544], ["O", 0.6328, 0.8024, 0.0884], ["O", 0.5675, 0.9257, 0.7039], ["Y", 0.7278, 0.8648, 0.6005], ["O", 0.9342, 0.3894, 0.7755], ["O", 0.7015, 0.1287, 0.6603], ["O", 0.2548, 0.6739, 0.6106], ["O", 0.6416, 0.5244, 0.4917], ["O", 0.1064, 0.1333, 0.0293], ["Ti", 0.9667, 0.8815, 0.7508], ["O", 0.1954, 0.2551, 0.3616], ["Ti", 0.2298, 0.3375, 0.4821], ["Ti", 0.8461, 0.6189, 0.0237], ["O", 0.7739, 0.948, 0.2491], ["O", 0.4306, 0.5934, 0.173], ["O", 0.8506, 0.18, 0.3714], ["O", 0.0629, 0.6786, 0.3649], ["Ti", 0.3029, 0.1878, 0.7164], ["Ti", 0.7666, 0.4141, 0.8254], ["O", 0.5897, 0.187, 0.1029], ["O", 0.2191, 0.4884, 0.4228], ["O", 0.861, 0.6994, 0.1692], ["O", 0.7849, 0.9923, 0.0122], ["Ti", 0.1646, 0.049, 0.906], ["O", 0.1526, 0.8918, 0.2249], ["O", 0.6333, 0.6276, 0.2584], ["O", 0.656, 0.2826, 0.4893], ["O", 0.3941, 0.3483, 0.5017], ["O", 0.4651, 0.8044, 0.8865], ["O", 0.0432, 0.0314, 0.428], ["O", 0.3262, 0.1155, 0.1366], ["Ti", 0.0367, 0.7798, 0.222], ["O", 0.7964, 0.0084, 0.4848], ["Ti", 0.8969, 0.0111, 0.3465], ["Ti", 0.879, 0.2585, 0.2233], ["O", 0.2212, 0.1785, 0.5789], ["O", 0.7739, 0.3801, 0.2827], ["O", 0.7951, 0.5244, 0.6845], ["Ti", 0.146, 0.6587, 0.7361], ["O", 0.3568, 0.9762, 0.3066], ["O", 0.8128, 0.919, 0.7646], ["O", 0.1023, 0.3827, 0.6119], ["O", 0.4641, 0.5859, 0.7304], ["O", 0.7281, 0.2664, 0.8833], ["O", 0.7465, 0.5067, 0.9485], ["Ti", 0.7939, 0.8496, 0.1291], ["Ti", 0.3688, 0.4844, 0.0826], ["Ti", 0.0911, 0.364, 0.767], ["O", 0.7622, 0.7418, 0.4464], ["O", 0.8635, 0.3423, 0.5338], ["O", 0.8477, 0.1976, 0.0682], ["O", 0.2907, 0.7319, 0.3849], ["O", 0.9455, 0.1515, 0.6162], ["O", 0.2012, 0.4296, 0.0748], ["O", 0.6032, 0.0582, 0.8923], ["O", 0.249, 0.7579, 0.8177], ["O", 0.3117, 0.0643, 0.8115], ["O", 0.8183, 0.7549, 0.9573], ["Ti", 0.4534, 0.2011, 0.1927], ["Ti", 0.0795, 0.0803, 0.5667], ["Ti", 0.3852, 0.8606, 0.4081], ["Y", 0.1734, 0.2569, 0.1748], ["O", 0.5272, 0.7976, 0.342], ["O", 0.0919, 0.9613, 0.6719], ["O", 0.0434, 0.612, 0.5873], ["O", 0.3869, 0.8205, 0.1208], ["O", 0.1464, 0.2156, 0.8046], ["O", 0.1109, 0.6731, 0.1221], ["Ti", 0.329, 0.7843, 0.9617], ["Ti", 0.292, 0.9471, 0.1655], ["O", 0.4625, 0.1607, 0.6409], ["O", 0.0178, 0.7377, 0.7926], ["Ti", 0.6258, 0.5891, 0.6628], ["O", 0.8757, 0.5454, 0.4635], ["Ti", 0.9289, 0.7178, 0.4641], ["Y", 0.4119, 0.7815, 0.6912], ["O", 0.2413, 0.9298, 0.9935], ["O", 0.5567, 0.7176, 0.5608], ["O", 0.9208, 0.8107, 0.5932], ["O", 0.2987, 0.6179, 0.9897]]}, "run_times": ["r²SCAN and HSE06 on the channel's crystal in our DFT code (8 atoms): 26 s on 16 vCPUs (Intel Xeon).", "melt and quench of the insulator on the channel with PET-MAD, 10 runs (219 atoms): 525 to 1,972 s each on 16 vCPUs (AMD EPYC, Intel Xeon).", "r²SCAN relaxation of the stack in our DFT code, 10 runs (219 atoms): 148 to 426 s each on 16 vCPUs (AMD EPYC, Intel Xeon).", "melt, quench and vibrations of the glass with PET-MAD, on its energy's gradient, 6 runs (106 atoms): 2,043 to 2,252 s each on 4 vCPUs (Intel Xeon).", "r²SCAN relaxation of the glass in our DFT code, 6 runs (106 atoms): 168 to 491 s each on 16 vCPUs (AMD EPYC, Intel Xeon).", "levels of the glass in our DFT code, once with HSE06 and twice with dielectric-dependent PBE0, 6 runs (106 atoms): 276 to 435 s each on 16 vCPUs (AMD EPYC)."]}